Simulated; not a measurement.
{"material": "amorphous Mg₀.₅Y₀.₅O₀.₉₁N₀.₂₃ on monolayer WS₂", "family": "amorphous insulators on monolayer channels", "design": {"channel": "WS2", "host": "Y", "guest": "Mg", "share": 0.5, "nitrogen": 0.2}, "what": "one periodic stack of amorphous Mg₀.₅Y₀.₅O₀.₉₁N₀.₂₃ and monolayer WS₂, with two interfaces", "formula": "Mg29W12Y29H8N13O57S24", "method": "A stack is periodic, with one perfect trigonal prismatic sheet of 12 formula units between the two faces of a film of the insulator. The film was melted and quenched alone by the learned potential PET-MAD, with every mass set to 25 u, and four hydrogens on each face, which extra anions balance (two H₂O in an oxide). Restraints kept it within 21 Å, the anions apart, and each hydrogen on an anion near its face. That potential, with D3's dispersion, laid the sheet on the film and set the stack's height. Then r²SCAN+rVV10 relaxed its atoms for up to about eight steps at Γ, and r²SCAN at one other k-point lined up the sheet and the film's middle by the potentials at their atoms. The insulator's edges are medians over 6 cells of the glass alone, which PET-MAD quenched and r²SCAN relaxed. They are from PBE0 with 1/ε∞ of exact exchange, in one snapshot of PET-MAD's zero-point and 300 K vibrations. The sheet is cut from the 2H crystal, as r²SCAN+rVV10 relaxes that. Its edges are the free sheet's in HSE06, each moved as spin–orbit coupling moves r²SCAN's. The code is our DFT code, but for the crystal, the spin–orbit shifts and the glass's ε∞, which are VASP's.", "check_against_measurements": {"summary": "This method failed its check, against 20 barriers for holes by photoemission on MoS₂ and WS₂ of one or more layers. A change of insulator was 1.31 eV off (root mean square), where 0.5 was allowed and predicting no change gives 1.28. The values were 1.0 eV off, and the worst, one each of TiO₂ and ZnO, 2.5 eV. Three changes of channel on silica were 0.95 eV off, against 0.57. Six conduction edges by internal photoemission were from 0.4 eV too low to 1.4 eV too high. These figures are from before hydrogen was tethered to the anions in the melt. The channel's gap, which the barrier for electrons subtracts, is unchecked, as are the density, the permittivity and the bonds.", "properties": {}}, "caveats": ["The barriers rest on the dipoles of the film's faces, which the potential and the assumed amount of hydrogen set, and the standard errors leave that out. The potential feels no long-range field, and nothing keeps a film unpolarised. So a stack's barriers are for the film's middle, between faces whose own can differ by 2 eV. An insulator that is grown on a sheet may meet it quite differently, and its screening of the sheet's gap isn't included.", "A stack has a gap if r²SCAN gives it over 0.3 eV at its one k-point. The others are averaged in, and the mean is unsound if they are the majority.", "By our own rule, a cell is partly crystallised if its cations' strongest Bragg peak is over half a perfect crystal's. Glassy ones have 0.15 to 0.4 of it, and some lie between.", "The hybrid's gaps of these glasses can miss those of real films by about 2 eV either way. Silica's is 9.9 eV against a measured 8.9 (Afanas'ev and Stesmans, 2000).", "The quick quench leaves defects in some films, such as molecules of water, or silicon with under four anions."], "against_photoemission": "This very pair wasn't compared. In the check's Y₂O₃ on monolayer WS₂, the barrier for holes is 1.40 eV below one group's measured value. Nitrogen moves the valence edge, and this design may miss by another amount.", "this_stack": {"electron_barrier_ev": null, "hole_barrier_ev": null, "r2scan_gap_at_one_k_point_ev": 0.262}, "mean_of_all_stacks": {"electron_barrier_ev": null, "hole_barrier_ev": null, "percent_with_a_gap": 31.25}, "partly_crystallised": false, "strongest_bragg_peak_of_the_cations": 0.156, "closest_pair_across_without_hydrogen": {"atoms": "S–Mg", "angstrom": 2.91}, "hydrogens_on_no_anion": 0, "oxygens_with_two_or_more_hydrogens": 0, "quench_ps": 13.8, "structure_from_learned_potential": {"lattice_angstrom": [[10.97, 0.0, 0.0], [-5.485, 9.5, 0.0], [0.0, 0.0, 25.582]], "sites_fractional": [["W", 0.1437, 0.6433, 0.0551], ["S", 0.81, 0.31, 0.9947], ["S", 0.8106, 0.3102, 0.1177], ["W", 0.3088, 0.9746, 0.0557], ["S", 0.9763, 0.6432, 0.9946], ["S", 0.9777, 0.6431, 0.1173], ["W", 0.1439, 0.1432, 0.0553], ["S", 0.8128, 0.8123, 0.9951], ["S", 0.8102, 0.8102, 0.1171], ["W", 0.3111, 0.4788, 0.0533], ["S", 0.9768, 0.1429, 0.9946], ["S", 0.9796, 0.1448, 0.1174], ["W", 0.4764, 0.8102, 0.055], ["S", 0.1415, 0.476, 0.9936], ["S", 0.1448, 0.4771, 0.1155], ["W", 0.4772, 0.3109, 0.0546], ["S", 0.1429, 0.9756, 0.9949], ["S", 0.1442, 0.9777, 0.1172], ["W", 0.6453, 0.6444, 0.0547], ["S", 0.3102, 0.3093, 0.9932], ["S", 0.3109, 0.3138, 0.114], ["W", 0.8124, 0.9781, 0.0567], ["S", 0.4804, 0.6461, 0.9929], ["S", 0.4782, 0.6441, 0.1148], ["W", 0.6445, 0.1456, 0.0563], ["S", 0.3103, 0.8104, 0.9938], ["S", 0.31, 0.8082, 0.1168], ["W", 0.8106, 0.476, 0.0559], ["S", 0.4754, 0.1429, 0.9953], ["S", 0.4747, 0.1428, 0.1161], ["W", 0.9774, 0.8098, 0.0563], ["S", 0.6451, 0.4767, 0.9939], ["S", 0.6421, 0.4764, 0.116], ["W", 0.9766, 0.3096, 0.0558], ["S", 0.6451, 0.9797, 0.9964], ["S", 0.6431, 0.977, 0.1169], ["O", 0.545, 0.2056, 0.6695], ["O", 0.1702, 0.4454, 0.6576], ["Y", 0.4461, 0.0795, 0.7394], ["O", 0.2031, 0.041, 0.3774], ["N", 0.3298, 0.5096, 0.2237], ["O", 0.5762, 0.0656, 0.4731], ["O", 0.6806, 0.0272, 0.5743], ["Mg", 0.6501, 0.5746, 0.6967], ["Mg", 0.803, 0.9711, 0.8278], ["O", 0.5228, 0.2478, 0.7995], ["Y", 0.0616, 0.3572, 0.4306], ["O", 0.9491, 0.5073, 0.2515], ["Y", 0.9394, 0.5339, 0.7586], ["O", 0.0747, 0.1325, 0.5621], ["Y", 0.7274, 0.2383, 0.5272], ["O", 0.5899, 0.5657, 0.445], ["Mg", 0.3481, 0.5018, 0.6218], ["Mg", 0.5145, 0.3152, 0.6165], ["O", 0.7587, 0.4482, 0.4932], ["O", 0.0237, 0.9376, 0.6481], ["O", 0.8586, 0.1884, 0.3855], ["Mg", 0.747, 0.357, 0.6608], ["O", 0.6773, 0.6217, 0.2299], ["O", 0.2211, 0.5946, 0.4418], ["Y", 0.1262, 0.8508, 0.5712], ["Y", 0.7802, 0.7265, 0.4869], ["O", 0.0241, 0.7476, 0.8057], ["O", 0.6367, 0.603, 0.8576], ["Y", 0.4541, 0.8082, 0.3129], ["Mg", 0.5779, 0.5189, 0.3644], ["Y", 0.2267, 0.7411, 0.8249], ["Mg", 0.2673, 0.2819, 0.5415], ["O", 0.8953, 0.9509, 0.3133], ["Mg", 0.5589, 0.3812, 0.4632], ["Mg", 0.3265, 0.0703, 0.2277], ["Mg", 0.1427, 0.8806, 0.4355], ["O", 0.4078, 0.7121, 0.6231], ["Y", 0.271, 0.6553, 0.525], ["O", 0.5205, 0.186, 0.5637], ["Mg", 0.4053, 0.8758, 0.4459], ["Y", 0.1581, 0.1488, 0.8009], ["Mg", 0.9659, 0.1019, 0.3651], ["Mg", 0.6943, 0.7498, 0.2989], ["Y", 0.9131, 0.3219, 0.2971], ["N", 0.7168, 0.0757, 0.7998], ["O", 0.3407, 0.3155, 0.6151], ["Y", 0.828, 0.5226, 0.4028], ["Y", 0.0278, 0.3438, 0.5905], ["O", 0.1587, 0.7925, 0.369], ["Y", 0.9864, 0.8265, 0.3404], ["N", 0.8548, 0.4564, 0.8418], ["O", 0.8365, 0.361, 0.5948], ["Y", 0.5421, 0.7674, 0.691], ["N", 0.8873, 0.7397, 0.5607], ["N", 0.2625, 0.8873, 0.4973], ["O", 0.2844, 0.4033, 0.4015], ["Mg", 0.8436, 0.6065, 0.2586], ["Y", 0.2384, 0.4583, 0.744], ["O", 0.8033, 0.927, 0.5073], ["O", 0.2255, 0.064, 0.7362], ["O", 0.9754, 0.4614, 0.3772], ["O", 0.9372, 0.7592, 0.4305], ["O", 0.2406, 0.1855, 0.2232], ["O", 0.5767, 0.9816, 0.6974], ["Y", 0.5051, 0.0151, 0.6205], ["Mg", 0.1576, 0.6255, 0.375], ["O", 0.4607, 0.3927, 0.302], ["Mg", 0.2584, 0.2142, 0.4164], ["O", 0.4092, 0.7396, 0.8583], ["O", 0.8397, 0.333, 0.7195], ["O", 0.4583, 0.9462, 0.3751], ["Mg", 0.5375, 0.6877, 0.8865], ["N", 0.7823, 0.6214, 0.3329], ["Mg", 0.577, 0.3053, 0.3093], ["O", 0.2811, 0.8971, 0.637], ["Mg", 0.711, 0.2512, 0.826], ["Y", 0.6496, 0.1506, 0.3908], ["O", 0.941, 0.9658, 0.7869], ["Y", 0.0131, 0.8572, 0.7335], ["O", 0.0258, 0.7951, 0.2581], ["Mg", 0.8546, 0.6936, 0.6356], ["O", 0.7339, 0.774, 0.6642], ["N", 0.3615, 0.9261, 0.2619], ["Y", 0.3012, 0.4554, 0.3165], ["O", 0.5829, 0.1263, 0.8877], ["O", 0.6911, 0.8882, 0.8894], ["Y", 0.1539, 0.7025, 0.2447], ["Mg", 0.4159, 0.1186, 0.858], ["O", 0.3003, 0.3706, 0.8112], ["Mg", 0.4062, 0.0921, 0.503], ["O", 0.0615, 0.1513, 0.4332], ["Y", 0.6213, 0.0933, 0.2321], ["N", 0.0941, 0.6266, 0.5762], ["O", 0.5272, 0.2365, 0.2314], ["O", 0.679, 0.2024, 0.3062], ["N", 0.5069, 0.6579, 0.3467], ["Mg", 0.4295, 0.6045, 0.4273], ["Mg", 0.6312, 0.9306, 0.508], ["Mg", 0.9677, 0.1059, 0.4976], ["O", 0.6375, 0.8869, 0.2601], ["O", 0.931, 0.1432, 0.6443], ["O", 0.4789, 0.7643, 0.4799], ["Mg", 0.8851, 0.5452, 0.5561], ["N", 0.8486, 0.1526, 0.2335], ["Y", 0.1445, 0.1623, 0.6615], ["Y", 0.1822, 0.6696, 0.6589], ["O", 0.08, 0.26, 0.3116], ["Y", 0.8391, 0.1417, 0.725], ["N", 0.4636, 0.5455, 0.7193], ["Y", 0.4513, 0.3845, 0.2178], ["O", 0.7482, 0.5741, 0.7599], ["O", 0.9418, 0.2738, 0.5053], ["O", 0.2352, 0.6215, 0.3076], ["Mg", 0.8217, 0.6295, 0.8356], ["Mg", 0.5459, 0.9457, 0.8478], ["Mg", 0.3092, 0.9671, 0.3394], ["O", 0.3811, 0.9575, 0.8141], ["O", 0.2482, 0.4518, 0.5485], ["Y", 0.8545, 0.9484, 0.5977], ["O", 0.3648, 0.2417, 0.4841], ["Y", 0.0159, 0.1038, 0.2476], ["O", 0.9803, 0.6713, 0.6859], ["N", 0.1862, 0.63, 0.7504], ["N", 0.6081, 0.3329, 0.3909], ["O", 0.2371, 0.0991, 0.8756], ["Y", 0.5235, 0.4551, 0.7963], ["O", 0.6903, 0.4923, 0.6372], ["O", 0.0803, 0.2285, 0.7368], ["H", 0.6955, 0.6749, 0.1979], ["H", 0.3955, 0.61, 0.2116], ["H", 0.2465, 0.4707, 0.1988], ["H", 0.7333, 0.9721, 0.2532], ["H", 0.8943, 0.4537, 0.8776], ["H", 0.1942, 0.0619, 0.909], ["H", 0.6173, 0.1563, 0.9224], ["H", 0.7219, 0.9362, 0.9223]]}, "structure_after_r2scan": {"lattice_angstrom": [[10.97, 0.0, 0.0], [-5.485, 9.5, 0.0], [0.0, 0.0, 25.582]], "sites_fractional": [["W", 0.1021, 0.6292, 0.0548], ["S", 0.7703, 0.2962, 0.9943], ["S", 0.7719, 0.2965, 0.1181], ["W", 0.2686, 0.9613, 0.0552], ["S", 0.9356, 0.6295, 0.9936], ["S", 0.9369, 0.6298, 0.117], ["W", 0.1015, 0.1303, 0.0545], ["S", 0.7725, 0.7987, 0.9942], ["S", 0.7705, 0.7974, 0.1165], ["W", 0.2702, 0.4639, 0.0534], ["S", 0.9358, 0.1301, 0.9928], ["S", 0.9376, 0.1311, 0.118], ["W", 0.4358, 0.7975, 0.0545], ["S", 0.1011, 0.4622, 0.9931], ["S", 0.1047, 0.463, 0.1161], ["W", 0.4353, 0.2965, 0.0545], ["S", 0.1022, 0.9622, 0.994], ["S", 0.1028, 0.9639, 0.1167], ["W", 0.6038, 0.6314, 0.0543], ["S", 0.2693, 0.2959, 0.9925], ["S", 0.2688, 0.299, 0.1152], ["W", 0.7731, 0.9665, 0.0559], ["S", 0.4387, 0.6325, 0.9922], ["S", 0.4364, 0.6307, 0.1147], ["W", 0.6035, 0.1317, 0.0563], ["S", 0.2685, 0.7958, 0.9931], ["S", 0.2684, 0.7945, 0.1168], ["W", 0.771, 0.4628, 0.0553], ["S", 0.4354, 0.1292, 0.9945], ["S", 0.4328, 0.1285, 0.1164], ["W", 0.9368, 0.7961, 0.0555], ["S", 0.6043, 0.463, 0.9934], ["S", 0.6032, 0.4641, 0.1152], ["W", 0.9365, 0.2945, 0.0556], ["S", 0.6044, 0.9666, 0.9954], ["S", 0.6036, 0.964, 0.1175], ["O", 0.5579, 0.1964, 0.669], ["O", 0.1884, 0.4466, 0.6603], ["Y", 0.4194, 0.064, 0.7306], ["O", 0.2198, 0.029, 0.3894], ["N", 0.3271, 0.4943, 0.2207], ["O", 0.5862, 0.0677, 0.4717], ["O", 0.7093, 0.0381, 0.5694], ["Mg", 0.6569, 0.5661, 0.6974], ["Mg", 0.7984, 0.9669, 0.8275], ["O", 0.516, 0.244, 0.7939], ["Y", 0.0831, 0.3741, 0.4322], ["O", 0.9637, 0.5343, 0.2477], ["Y", 0.9424, 0.5344, 0.7578], ["O", 0.0842, 0.1414, 0.5599], ["Y", 0.7484, 0.2444, 0.5248], ["O", 0.6081, 0.5702, 0.4445], ["Mg", 0.3667, 0.5016, 0.6256], ["Mg", 0.5222, 0.3057, 0.6167], ["O", 0.7823, 0.4572, 0.4897], ["O", 0.0522, 0.9519, 0.645], ["O", 0.8611, 0.1945, 0.4021], ["Mg", 0.7581, 0.3516, 0.6584], ["O", 0.6792, 0.6278, 0.23], ["O", 0.2423, 0.6224, 0.4405], ["Y", 0.1463, 0.8545, 0.5822], ["Y", 0.7992, 0.7241, 0.4875], ["O", 0.0256, 0.7541, 0.8039], ["O", 0.64, 0.611, 0.8568], ["Y", 0.4655, 0.8101, 0.3118], ["Mg", 0.593, 0.5238, 0.3652], ["Y", 0.2218, 0.7437, 0.825], ["Mg", 0.2805, 0.2835, 0.5428], ["O", 0.8952, 0.9596, 0.3204], ["Mg", 0.5758, 0.3852, 0.4624], ["Mg", 0.3517, 0.0867, 0.2273], ["Mg", 0.152, 0.8973, 0.4505], ["O", 0.4303, 0.7162, 0.6215], ["Y", 0.2989, 0.662, 0.5322], ["O", 0.5438, 0.1879, 0.5641], ["Mg", 0.4096, 0.8672, 0.4493], ["Y", 0.1526, 0.1454, 0.8012], ["Mg", 0.9613, 0.1157, 0.3689], ["Mg", 0.7059, 0.7579, 0.302], ["Y", 0.9441, 0.3514, 0.289], ["N", 0.7169, 0.0756, 0.8002], ["O", 0.351, 0.3103, 0.6165], ["Y", 0.8439, 0.5206, 0.4002], ["Y", 0.0448, 0.3481, 0.5921], ["O", 0.1565, 0.7843, 0.3402], ["Y", 0.9922, 0.8386, 0.3469], ["N", 0.8476, 0.4542, 0.8412], ["O", 0.8553, 0.3696, 0.5927], ["Y", 0.5691, 0.7706, 0.689], ["N", 0.9137, 0.7428, 0.5599], ["N", 0.2795, 0.8932, 0.5059], ["O", 0.3024, 0.4118, 0.4035], ["Mg", 0.855, 0.6312, 0.2568], ["Y", 0.2465, 0.46, 0.7472], ["O", 0.8261, 0.9283, 0.5038], ["O", 0.2172, 0.0662, 0.735], ["O", 0.9977, 0.4671, 0.3717], ["O", 0.9618, 0.7552, 0.4311], ["O", 0.2532, 0.1886, 0.2245], ["O", 0.6276, 0.9878, 0.6892], ["Y", 0.5319, 0.014, 0.619], ["Mg", 0.1756, 0.6395, 0.3718], ["O", 0.4756, 0.3958, 0.3023], ["Mg", 0.2733, 0.218, 0.4192], ["O", 0.4054, 0.7476, 0.8632], ["O", 0.8514, 0.3362, 0.7185], ["O", 0.4564, 0.9342, 0.3769], ["Mg", 0.5368, 0.6929, 0.8846], ["N", 0.7962, 0.6294, 0.3331], ["Mg", 0.6034, 0.3187, 0.3078], ["O", 0.3133, 0.9051, 0.6534], ["Mg", 0.703, 0.2498, 0.8206], ["Y", 0.6538, 0.1473, 0.3897], ["O", 0.9345, 0.9672, 0.7838], ["Y", 0.994, 0.8502, 0.7287], ["O", 0.0234, 0.8348, 0.2562], ["Mg", 0.8545, 0.6727, 0.6317], ["O", 0.7644, 0.7725, 0.6683], ["N", 0.3869, 0.9459, 0.2625], ["Y", 0.3148, 0.4585, 0.3191], ["O", 0.57, 0.1236, 0.8856], ["O", 0.6932, 0.8895, 0.8911], ["Y", 0.1612, 0.7403, 0.257], ["Mg", 0.4098, 0.1157, 0.8511], ["O", 0.3068, 0.3666, 0.8134], ["Mg", 0.4261, 0.0973, 0.5047], ["O", 0.0783, 0.162, 0.4318], ["Y", 0.641, 0.1033, 0.2325], ["N", 0.1211, 0.6323, 0.5812], ["O", 0.5509, 0.2497, 0.2285], ["O", 0.7137, 0.2194, 0.3043], ["N", 0.5203, 0.663, 0.3468], ["Mg", 0.4511, 0.6149, 0.4278], ["Mg", 0.6559, 0.9387, 0.5035], ["Mg", 0.9793, 0.1173, 0.4955], ["O", 0.6507, 0.894, 0.2588], ["O", 0.9483, 0.1477, 0.6454], ["O", 0.499, 0.7678, 0.4821], ["Mg", 0.922, 0.5534, 0.5507], ["N", 0.8747, 0.1617, 0.2274], ["Y", 0.1584, 0.1734, 0.6655], ["Y", 0.1978, 0.6686, 0.6645], ["O", 0.0859, 0.2633, 0.3138], ["Y", 0.8457, 0.1411, 0.7253], ["N", 0.4716, 0.5444, 0.7188], ["Y", 0.4656, 0.3943, 0.2196], ["O", 0.756, 0.5776, 0.7603], ["O", 0.9691, 0.2938, 0.5065], ["O", 0.2517, 0.6212, 0.3038], ["Mg", 0.8256, 0.6329, 0.8351], ["Mg", 0.5414, 0.9486, 0.8449], ["Mg", 0.3213, 0.9735, 0.3418], ["O", 0.3799, 0.9552, 0.8076], ["O", 0.2688, 0.4563, 0.5505], ["Y", 0.8829, 0.9599, 0.5959], ["O", 0.3828, 0.2469, 0.4858], ["Y", 0.0321, 0.0974, 0.253], ["O", 0.9908, 0.6728, 0.6837], ["N", 0.1853, 0.6236, 0.7544], ["N", 0.6202, 0.3335, 0.3893], ["O", 0.2323, 0.0893, 0.8753], ["Y", 0.5281, 0.4531, 0.7965], ["O", 0.6912, 0.482, 0.638], ["O", 0.0856, 0.2356, 0.7399], ["H", 0.6929, 0.6874, 0.2002], ["H", 0.3633, 0.5993, 0.217], ["H", 0.2257, 0.4467, 0.2078], ["H", 0.7473, 0.97, 0.2496], ["H", 0.8871, 0.4424, 0.8758], ["H", 0.1792, 0.0239, 0.9026], ["H", 0.6147, 0.1589, 0.9186], ["H", 0.7178, 0.9524, 0.9203]]}, "definitions": "The barrier for holes is the channel's valence edge less the insulator's, and that for electrons is the insulator's conduction edge less the channel's. By our own rule, the glass's valence edge passes over one filled level for every 20 anions, which in oxides usually puts it 0.2 to 0.7 eV under the highest, and with nitrogen can put it further. Its conduction edge passes over up to as many empty levels that are spread over fewer than ten atoms.", "notes_on_the_results": {"why_null": "Most of this design's stacks have no gap, so charge can cross their interfaces and pin the line-up. The mean barriers are left null, as are those of each stack with no gap."}, "run_times": ["r²SCAN and HSE06 on the channel in our DFT code, 2 runs (3 to 12 atoms): 22 to 28 s each on 16 vCPUs (AMD EPYC, Intel Xeon).", "melt, quench and vibrations of the glass with PET-MAD, 6 runs (111 atoms): 2,197 to 2,276 s each on 4 vCPUs (AMD EPYC).", "r²SCAN relaxation of the glass in our DFT code, 6 runs (111 atoms): 124 to 615 s each on 16 vCPUs (AMD EPYC, Intel Xeon).", "levels of the glass in our DFT code, once with HSE06 and twice with dielectric-dependent PBE0, 6 runs (111 atoms): 266 to 409 s each on 16 vCPUs (AMD EPYC).", "melt and quench of the film with PET-MAD, 16 runs (136 atoms): 1,553 to 2,861 s each on 4 vCPUs (AMD EPYC).", "relaxation of the sheet on the film with PET-MAD and D3, 16 runs (172 atoms): 192 to 574 s each on 4 vCPUs (AMD EPYC, Intel Xeon).", "r²SCAN+rVV10 relaxation of the stack in our DFT code, 16 runs (172 atoms): 74 to 234 s each on 16 vCPUs (AMD EPYC)."]}